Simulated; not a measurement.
{"formula": "Cu2ZnTiS4", "space_group": "I-42m", "property": "Seebeck coefficient against doping and temperature", "of": {"carriers": "electrons"}, "method": {"name": "Boltzmann equation at a constant relaxation time, on r²SCAN's bands with spin–orbit coupling", "program": "The DFT code and BoltzTraP2 26.3.1", "known_error": "In our tests on 18 doped crystals with gaps under 1 eV in r²SCAN, it missed 76 measured coefficients by 24 μV/K in the median, and nine in ten by under 100."}, "notes": ["BoltzTraP2 interpolated the bands from 142 k-points that symmetry leaves distinct, and misses further points near the edges by about 1 meV.", "Each mass is that of one parabolic band with as many electrons and the same conductivity or Seebeck coefficient. Those are of the electrons alone, and count the undoped crystal's own among them.", "The values without an axis are for grains of all orientations side by side.", "While one sign of carrier conducts, the coefficient depends on how the relaxation time changes with energy, and not on its length. The second set of values has scattering in proportion to the density of states, which in doped crystals missed measurements by more, nearly always falling short, and sometimes had the wrong sign.", "Doping only moves the Fermi level in the static crystal's bands, which is crude at 10²¹ per cm³. Phonon drag and polarons are left out, and whether the crystal can be so doped or so heated isn't calculated.", "The remaining notes are on the crystal's structure and ground state.", "r²SCAN puts Cu's and Ag's filled d levels too high, so such a compound's gap is typically 0.6 to 1.1 eV too narrow, and can close."], "caution": "Some of these results are doubtful; see the notes after them.", "structure": {"cell": {"a": 5.353, "c": 10.512}, "sites": [["Cu", "4d", 0, 0.5, 0.25], ["Zn", "2a", 0, 0, 0], ["Ti", "2b", 0, 0, 0.5], ["S", "8i", 0.2464, 0.2464, 0.3727]], "relaxed_in": "r²SCAN", "starting_structure": "a calculated one from the Alexandria database"}, "values": {"net_doping_per_cm3": [1e+18, 1e+19, 1e+20, 1e+21], "seebeck_coefficient_microvolt_per_K": {"300 K": [-532, -336, -158, -57], "600 K": [-601, -443, -254, -104], "900 K": [-192, -391, -311, -141]}, "seebeck_coefficient_with_scattering_by_density_of_states_microvolt_per_K": {"300 K": [-470, -276, -104, -29], "600 K": [-558, -370, -182, -51], "900 K": [-397, -395, -236, -74]}, "seebeck_coefficient_by_axis_microvolt_per_K": {"a": {"300 K": [-535, -339, -161, -57], "600 K": [-606, -446, -256, -102], "900 K": [-214, -398, -310, -136]}, "c": {"300 K": [-517, -320, -139, -57], "600 K": [-565, -421, -233, -125], "900 K": [-49, -338, -319, -183]}}, "conductivity_over_relaxation_time_1e18_per_ohm_m_s": {"300 K": [0.022, 0.22, 2.1, 18], "600 K": [0.021, 0.2, 1.9, 17], "900 K": [0.14, 0.23, 1.7, 15]}, "conductivity_over_relaxation_time_by_axis_1e18_per_ohm_m_s": {"a": {"300 K": [0.028, 0.28, 2.7, 24], "600 K": [0.028, 0.26, 2.6, 23], "900 K": [0.18, 0.3, 2.3, 20]}, "c": {"300 K": [0.0093, 0.092, 0.82, 4.2], "600 K": [0.0075, 0.069, 0.65, 4.8], "900 K": [0.055, 0.081, 0.57, 5.1]}}, "undoped_seebeck_coefficient_microvolt_per_K": {"600 K": -198, "900 K": -147}, "undoped_seebeck_coefficient_with_scattering_by_density_of_states_microvolt_per_K": {"600 K": -574, "900 K": -389}, "undoped_seebeck_coefficient_by_axis_microvolt_per_K": {"a": {"600 K": -221, "900 K": -170}, "c": {"600 K": -46, "900 K": 5}}, "undoped_conductivity_over_relaxation_time_1e18_per_ohm_m_s": {"600 K": 0.0064, "900 K": 0.13}, "undoped_conductivity_over_relaxation_time_by_axis_1e18_per_ohm_m_s": {"a": {"600 K": 0.0084, "900 K": 0.17}, "c": {"600 K": 0.0026, "900 K": 0.054}}, "undoped_carriers_of_each_sign_per_cm3": {"600 K": 2.2e+17, "900 K": 5e+18}, "fermi_level_above_the_conduction_band_bottom_eV": {"300 K": [-0.09, -0.03, 0.04, 0.21], "600 K": [-0.25, -0.13, 0.0, 0.2], "900 K": [-0.3, -0.24, -0.07, 0.16]}, "conductivity_mass_in_electron_masses": {"300 K": [1.3, 1.3, 1.3, 1.6], "600 K": [1.4, 1.4, 1.5, 1.7], "900 K": [1.6, 1.6, 1.6, 1.9]}, "seebeck_mass_in_electron_masses": {"300 K": [1.4, 1.4, 1.4, 1.9], "600 K": [1.6, 1.6, 1.6, 1.9], "900 K": [1.7, 1.7, 1.7, 1.9]}, "highest_power_factor_over_relaxation_time_1e10_W_per_m_K2_s": {"300 K": 6.1, "600 K": 18, "900 K": 30}, "doping_at_that_power_factor_per_cm3": {"300 K": 7e+20, "600 K": 7e+20, "900 K": 9e+20}, "seebeck_coefficient_at_that_power_factor_microvolt_per_K": {"300 K": -70, "600 K": -123, "900 K": -148}, "with_a_coefficient_of_at_least_100_microvolt_per_K": {"highest_power_factor_over_relaxation_time_1e10_W_per_m_K2_s": {"300 K": 5.7}, "doping_at_that_power_factor_per_cm3": {"300 K": 3e+20}, "seebeck_coefficient_at_that_power_factor_microvolt_per_K": {"300 K": -101}}, "gap_of_these_bands_eV": 0.75}, "ground_state": {"method": "r²SCAN", "program": "dft", "energy_above_hull_meV_per_atom": 37, "magnetic_order": "none"}, "notes_on_the_results": {"notes": ["The undoped crystal's own electrons and holes change the coefficient by 10 μV/K or more up to 10¹⁸ per cm³ at 600 K and up to 10¹⁹ at 900 K, and the second set's often at heavier doping and lower temperature too. Those values hang on the gap, and on giving electrons and holes the same relaxation time. r²SCAN usually makes a gap too narrow. HSE06 gives these bands a gap of 1.64 eV.", "The bands have a gap of 0.75 eV, against a gap of 0.77 eV without spin–orbit coupling.", "Within 0.3 eV of their bottom, the conduction bands have minima at Γ (one valley) and at the zone-boundary point k = (0, 0, 1) (one valley, 0.23 eV higher). Here k is in the reciprocal axes of the conventional cell. Valleys with a barrier of under 15 meV between them count as one.", "The undoped values hang on the gap, and the coefficient above all on the assumption that electrons and holes have the same relaxation time. At 300 K the gap is too wide for the sums to give them.", "The highest power factor is sought among the dopings of 10¹⁷ to 10²¹ per cm³ that give the coefficient the carriers' own sign, and leave the Fermi level within 0.5 eV of the gap. At 300 K its coefficient is under 100 μV/K in size, so the carriers' own conduction of heat would leave a poor thermoelectric."]}, "run_times": {"this_property": ["r²SCAN+SOC single point with band energies, 3 runs (8 atoms, 147 k-points): from 14 s (bands at 30 k-points) to 28 s (bands at 126 k-points) on 16 vCPUs (Intel Xeon), summing to 64 s.", "BoltzTraP2, band interpolation and Boltzmann transport (8 atoms, 20 bands, 142 irreducible k-points): 7 s on 4 vCPUs (Intel Xeon).", "BoltzTraP2, band interpolation and search for valleys (8 atoms, 20 bands, 142 irreducible k-points): 3 s on 4 vCPUs (Intel Xeon).", "Together these used 18 vCPU-minutes."]}}